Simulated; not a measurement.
{"formula": "MnAg2Zn4", "space_group": "Cmmm", "property": "Bader charges", "method": {"name": "r²SCAN, with Bader's analysis of the density", "program": "our DFT code", "known_error": "In our tests on over 100 crystals, our DFT code's and VASP's mean charges of an element differed by 0.01 e in the median, and by about 0.3 e at most, in perchlorates, where our DFT code's match a calculation with all the electrons."}, "notes": ["Sites are numbered by element in the order of the structure's list, and are given only where an element's atoms differ by 0.05 e or more.", "A Bader charge is not an oxidation state: in a salt it's usually smaller, and in an alloy it also counts how the atoms share the space.", "Our own script averages the atoms' charges, and gives any maximum of the density on a bond between two like atoms of a non-metal or metalloid to those atoms.", "Electrons between the atoms, as in an electride, count as an atom's unless the density has a maximum there.", "The remaining notes are on the crystal's structure and ground state.", "r²SCAN can give a metal moments that are too large, or that the real one lacks, and can choose the wrong order."], "caution": "The crystal's structure or ground state is in some doubt; see the notes after the results.", "values": {"mean_charges_e": {"Mn": 0.43, "Ag": -0.11, "Zn": -0.05}, "charges_of_unlike_sites_e": {"Zn1": 0.12, "Zn2": -0.22}, "mean_basin_volumes_Å3": {"Mn": 13.2, "Ag": 18.3, "Zn": 14.3}}, "structure": {"cell": {"a": 2.831, "b": 27.046, "c": 2.794}, "sites": [["Mn", "2a", 0, 0, 0], ["Ag", "4j", 0, 0.2958, 0.5], ["Zn", "4i", 0, 0.133, 0], ["Zn", "4j", 0, 0.4325, 0.5]], "relaxed_in": "r²SCAN", "starting_structure": "a calculated one from the Alexandria database"}, "ground_state": {"method": "r²SCAN", "program": "our DFT code", "energy_above_hull_meV_per_atom": 62, "magnetic_order": "ferromagnetic", "kind_of_order_is_decided_in_this_method": false}, "notes_on_the_results": {"notes": ["The remaining notes are on the crystal's structure and ground state.", "The magnetic order is undecided, since the lowest states are too close to rank with confidence."]}, "run_times": {"this_property": ["Our DFT code, r²SCAN single point with Bader charges (7 atoms, 1,120 k-points, spin-polarised): 75 s on 16 vCPUs (Intel Xeon)."]}}